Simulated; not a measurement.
{"property": "energy of a planar fault", "host": "FeAl", "host_structure": "B2", "fault": "antiphase boundary on (1 1 0), with a shift of 1/2[1 -1 1]", "series": ["The antiphase boundary on (1 1 0), with a shift of 1/2[1 -1 1] in B2 crystals", "Planar faults in B2 FeAl"], "definition": "The energy is the excess over the perfect crystal, for each unit of the fault's area.", "method": "r²SCAN, with plane waves and PAW, in a periodic cell of 24 atoms with no vacuum, and one fault in its 24 Å. The learned potential PET-MAD relaxed 4 shaken starts, and 4 in cells doubled in the plane. r²SCAN relaxed the ideal structure, the potential's lowest and a shake of the best, with the atoms and the cell's third vector free. No atom was added or removed. The plane waves faded out smoothly about a cutoff of 510 eV, with Gaussian smearing of 0.2 eV, and energies are taken to zero width. It was relaxed on 14×10×2 (generalised) k-points, and its energy is on 28×20×4 (generalised). r²SCAN gives the perfect crystal a moment of up to 0.81 μB an atom, though it isn't a magnet, so every run was without spin. PBEsol, RPBE and LDA repeated it as single points on r²SCAN's structures, at 390, 390 and 390 eV. The structures were scaled by 0.999 for PBEsol, 1.017 for RPBE and 0.989 for LDA, which brings the pure host to that functional's own volume. There is no spin–orbit coupling, and no vibration or temperature. Neighbours are listed out to 3.00 Å, or to 1.22 times the nearest one's distance if that is more.", "known_errors": "This method missed its check against measurements. On 15 faults in eight ordered metals the median error was 41% (57 mJ/m²), 13 were too high, seven of them twofold or more, and only 52 of 75 pairs were in the right order. Cells half as long again moved 14 faults' energies by 1.2 mJ/m² (0.5%) on average, and at most by 9 (2.5%). A search with about three times the starts changed none of 19 boundaries drawn at random. A metal's expansion is an estimate, corrected by the finer mesh's stress and a guessed stiffness, and can differ by 0.05 Å from its relaxed structure's.", "fault_energy_mJ_per_m2": {"r2SCAN": 107, "PBEsol": 254, "RPBE": 234, "LDA": 293}, "agreement": "The methods agree on the sign. They span 186, or 84% of their mean size.", "at_the_fault_r2SCAN": {"energy_for_each_cell_of_the_plane_meV": 76.0, "area_of_that_cell_ang2": 11.44, "on_the_coarser_mesh_mJ_per_m2": 98.7, "expansion_along_the_normal_ang": 0.12, "nearest_inequivalent_atoms": [{"element": "Fe", "height_ang": -4.98, "neighbours_ang": "8 Al at 2.463, 2 Fe at 2.832, 4 Fe at 2.846", "bader_charge_e": -2.02}, {"element": "Al", "height_ang": -4.98, "neighbours_ang": "2 Fe at 2.454, 6 Fe at 2.463, 4 Al at 2.842, 2 Al at 2.849", "bader_charge_e": 2.02}, {"element": "Fe", "height_ang": -2.98, "neighbours_ang": "2 Al at 2.400, 2 Al at 2.454, 4 Al at 2.463, 2 Fe at 2.832, 2 Fe at 2.844, 2 Fe at 2.942", "bader_charge_e": -2.27}, {"element": "Al", "height_ang": -2.96, "neighbours_ang": "6 Fe at 2.464, 2 Fe at 2.560, 2 Al at 2.777, 2 Al at 2.844, 2 Al at 2.849", "bader_charge_e": 2.01}, {"element": "Al", "height_ang": -1.05, "neighbours_ang": "2 Fe at 2.400, 4 Fe at 2.472, 2 Al at 2.710, 2 Al at 2.777, 2 Al at 2.844, 2 Fe at 2.902", "bader_charge_e": 1.88}, {"element": "Fe", "height_ang": -0.83, "neighbours_ang": "2 Fe at 2.356, 4 Al at 2.472, 2 Al at 2.560, 2 Fe at 2.844, 2 Al at 2.902, 2 Fe at 2.942", "bader_charge_e": -1.62}, {"element": "Fe", "height_ang": 1.05, "neighbours_ang": "2 Fe at 2.356, 4 Al at 2.472, 2 Al at 2.560, 2 Fe at 2.844, 2 Al at 2.902, 2 Fe at 2.942", "bader_charge_e": -1.62}, {"element": "Al", "height_ang": 1.26, "neighbours_ang": "2 Fe at 2.400, 4 Fe at 2.472, 2 Al at 2.710, 2 Al at 2.777, 2 Al at 2.844, 2 Fe at 2.902", "bader_charge_e": 1.88}, {"element": "Al", "height_ang": 3.18, "neighbours_ang": "6 Fe at 2.464, 2 Fe at 2.560, 2 Al at 2.777, 2 Al at 2.844, 2 Al at 2.849", "bader_charge_e": 2.01}, {"element": "Fe", "height_ang": 3.19, "neighbours_ang": "2 Al at 2.400, 2 Al at 2.454, 4 Al at 2.463, 2 Fe at 2.832, 2 Fe at 2.844, 2 Fe at 2.942", "bader_charge_e": -2.27}]}, "starts_on_the_coarser_mesh_r2SCAN": [{"start": "the ideal structure", "atoms": 24, "energy_mJ_per_m2": 98.7, "sideways_move_from_the_ideal_ang": 0.0, "ended": "as the one given"}, {"start": "the potential's lowest", "atoms": 24, "energy_mJ_per_m2": 98.6, "sideways_move_from_the_ideal_ang": 0.0}, {"start": "a shake of the best", "atoms": 24, "energy_mJ_per_m2": 98.8, "sideways_move_from_the_ideal_ang": 0.02}], "perfect_crystal_r2SCAN": {"space_group": "Pm-3m (221)", "unstrained_cell_to_which_the_indices_refer": {"a_ang": 2.844, "b_ang": 2.844, "c_ang": 2.844, "alpha": 90.0, "beta": 90.0, "gamma": 90.0}, "bulk_modulus_at_fixed_shape_and_sites_GPa": 196, "atoms": [{"element": "Fe", "neighbours_ang": "8 Al at 2.463, 6 Fe at 2.844", "bader_charge_e": -2.01}, {"element": "Al", "neighbours_ang": "8 Fe at 2.463, 6 Al at 2.844", "bader_charge_e": 2.01}]}, "structure_r2SCAN": {"space_group": "Imma (74)", "cell_ang": [[2.844, 0.0, 0.0], [0.0, 4.022, 0.0], [-1.422, -2.011, 24.245]], "atoms_ang": ["Fe 0.000 2.011 0.946", "Al 1.422 0.000 0.949", "Fe 0.000 0.000 2.961", "Al 1.422 2.011 2.955", "Fe 0.000 2.011 4.965", "Al 1.422 0.000 4.972", "Fe 0.000 0.000 6.982", "Al 1.422 2.011 6.978", "Fe 0.000 2.011 8.977", "Al 1.422 0.000 8.996", "Fe 0.000 0.000 11.125", "Al 1.422 2.011 10.911", "Fe 1.422 0.000 13.004", "Al 0.000 2.011 13.218", "Fe 1.422 2.011 15.152", "Al 0.000 0.000 15.133", "Fe 1.422 0.000 17.147", "Al 0.000 2.011 17.152", "Fe 1.422 2.011 19.164", "Al 0.000 0.000 19.157", "Fe 1.422 0.000 21.168", "Al 0.000 2.011 21.174", "Fe 1.422 2.011 23.184", "Al 0.000 0.000 23.180"]}, "run_times": ["r²SCAN relaxation of the perfect crystal, in the DFT code (2 atoms): 19 s on 8 vCPUs (AMD EPYC).", "a search of a boundary's structures on the learned potential PET-MAD (24 atoms): 27 s on 16 vCPUs (Intel Xeon).", "r²SCAN relaxation of a fault, with single points of it and of the perfect crystal, in the DFT code (24 atoms): 258 s on 16 vCPUs (AMD EPYC).", "PBEsol search for the perfect crystal's volume, in the DFT code (2 atoms): 4 s on 8 vCPUs (AMD EPYC).", "PBEsol single points on r²SCAN's structures, in the DFT code (24 atoms): 27 s on 16 vCPUs (AMD EPYC).", "RPBE search for the perfect crystal's volume, in the DFT code (2 atoms): 6 s on 8 vCPUs (AMD EPYC).", "RPBE single points on r²SCAN's structures, in the DFT code (24 atoms): 27 s on 16 vCPUs (AMD EPYC).", "LDA search for the perfect crystal's volume, in the DFT code (2 atoms): 4 s on 8 vCPUs (AMD EPYC).", "LDA single points on r²SCAN's structures, in the DFT code (24 atoms): 23 s on 16 vCPUs (AMD EPYC)."]}